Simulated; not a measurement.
{"formula": "HfTiMn2", "space_group": "Fm-3m", "property": "relaxed structure and formation energy", "method": {"name": "r²SCAN", "program": "dft", "known_error": "On magnetic metals in our tests, it missed measured formation enthalpies by 0.08 eV per atom and volumes by 2% on average. Its competing phases and elements may have used any of our builds. Put on one zero, their energies agreed within 0.13 meV per atom in nine of ten, but about one magnetic run in fifty ended in another state."}, "notes": ["A learned potential took the relaxation's first steps, and DFT finished it. No distortion of lower symmetry was looked for, except any that an order of spins or orbitals brings, so the crystal may be unstable against one.", "The values with spin–orbit coupling rest on a further run, with no atom moved and the spins started along c. All the others leave it out.", "The hull is built from a list of measured and predicted phases of these elements, in the same method. Most of those were relaxed by a learned potential and then loosely by DFT, which in a few left the potential's cell as it was.", "In our tests the cohesive energies of 22 transition metals missed by 0.4 eV per atom on average, and a compound carries its elements' errors in proportion.", "The states at the Fermi level are averaged over about 0.1 eV.", "The formation energy is relative to hcp Hf, ω-Ti (lower in r²SCAN than its usual form) and antiferromagnetic δ-Mn (lower in r²SCAN than its usual form).", "Our list of phases has no other structure of this formula, so none was compared.", "r²SCAN can give a metal moments that are too large, or that the real one lacks, and can choose the wrong order.", "r²SCAN's large moments on Mn made several metals' volumes over 5% too large in our tests."], "structure": {"cell": {"a": 6.387}, "sites": [["Hf", "4a", 0, 0, 0], ["Ti", "4b", 0.5, 0.5, 0.5], ["Mn", "8c", 0.25, 0.25, 0.25]], "relaxed_in": "r²SCAN", "before_relaxation": {"source": "a calculated one from the Alexandria database", "space_group": "Fm-3m", "cell": {"a": 6.165}, "sites": [["Hf", "4a", 0, 0, 0], ["Ti", "4b", 0.5, 0.5, 0.5], ["Mn", "8c", 0.25, 0.25, 0.25]]}}, "values": {"formation_energy_eV_per_atom": -0.042, "energy_above_hull_meV_per_atom": 101, "cohesive_energy_eV_per_atom": 4.42, "band_gap_eV": 0.0, "states_at_fermi_level_per_eV_per_atom": 1.35, "unenhanced_sommerfeld_coefficient_mJ_per_K2_per_mol_of_atoms": 3.18, "density_g_per_cm3": 8.57, "volume_Å3_per_atom": 16.28, "magnetic_order": "ferrimagnetic", "kind_of_order_is_decided_in_this_method": true, "net_moment_μB_per_formula_unit": 3.56, "formation_energy_with_spin_orbit_eV_per_atom": -0.049, "band_gap_with_spin_orbit_eV": 0.0, "states_at_fermi_level_with_spin_orbit_per_eV_per_atom": 1.32, "dimensions_of_bonding": 3, "is_polar": false, "nearest_neighbours_Å": {"Hf–Mn": 2.77, "Ti–Mn": 2.77}, "neighbours": {"Hf": "8 Mn at 2.77 Å and 6 Ti at 3.19 Å", "Ti": "8 Mn at 2.77 Å and 6 Hf at 3.19 Å", "Mn": "4 Hf at 2.77 Å, 4 Ti at 2.77 Å and 6 Mn at 3.19 Å"}, "lowest_mixture_of_other_formulas": [{"formula": "HfMn2", "space_group": "P6_3/mmc", "share_of_atoms": 0.75, "formation_energy_eV_per_atom": -0.192, "structure_is_from": "the Materials Project"}, {"formula": "Ti", "share_of_atoms": 0.25}], "energy_above_that_mixture_meV_per_atom": 101}, "run_times": {"relaxation_and_ground_state": ["The learned potential PET-OMat, first guess at the structure, which DFT may not use (4 atoms): 12 s on 4 vCPUs (Intel Xeon).", "r²SCAN single point (4 atoms, 6×6×6 k-mesh, spin-polarised): 14 s on 4 vCPUs (Intel Xeon).", "r²SCAN relaxation (4 atoms, 9×9×9 k-mesh, spin-polarised, 9 steps): 24 s on 4 vCPUs (Intel Xeon).", "r²SCAN relaxation, 2 runs (spin-polarised): 8 s (8 atoms, 256 k-points, 6 steps) and 19 s (4 atoms, 15×15×15 k-mesh, 5 steps) on 16 vCPUs.", "r²SCAN single point, 10 runs (spin-polarised): from 6 s (4 atoms, 8×8×8 k-mesh, light settings) to 40 s (8 atoms, 640 k-points) on 4 vCPUs (Intel Xeon), summing to 2.8 min.", "r²SCAN single point with band energies (4 atoms, 15×15×15 k-mesh, bands at 132 k-points, spin-polarised): 35 s on 4 vCPUs (Intel Xeon).", "r²SCAN single point with density of states (4 atoms, 13×13×13 k-mesh, spin-polarised): 22 s on 4 vCPUs (Intel Xeon).", "r²SCAN+SOC single point with density of states (4 atoms, 13×13×13 k-mesh): 38 s on 16 vCPUs (Intel Xeon).", "Together these used 36 vCPU-minutes."]}}